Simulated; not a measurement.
{"formula": "Na2MgNiF6", "space_group": "P2_1/c", "property": "magnetic ground state among collinear orders", "method": {"name": "r²SCAN+U (U = 2.4 eV on Ni)", "program": "dft", "known_error": "On oxides and halides with a U in our tests, it told rightly whether a magnet has a net moment or is an antiferromagnet in 158 of 184, missed measured ordered moments by 0.3 μB on average, and gave an order to 10 of 11 that really have none. Its competing phases and elements may have used any of our builds. Put on one zero, their energies agreed within 0.13 meV per atom in nine of ten, but about one magnetic run in fifty ended in another state."}, "notes": ["The moments are spins alone, and a site's is that within a sphere whose radius is about 0.4 of its atom's shortest bond.", "In our tests on five chlorides and bromides, the gap in r²SCAN with a U was up to 1.5 eV too narrow. We have tested no fluoride, whose gap may be several eV too narrow."], "caution": "Some of these results are doubtful; see the notes after them.", "values": {"magnetic_order": "antiferromagnetic", "kind_of_order_is_decided_in_this_method": false, "net_moment_μB_per_formula_unit": 0.0, "site_moments_μB": {"Ni": [1.76, -1.76]}, "list_of_orders": [{"order": "spins opposed in all of the Ni–Ni pairs at 5.33 Å, half at 5.41 Å and all at 5.51 Å", "energy_meV_per_magnetic_atom": -0.1}, {"order": "spins opposed in none of the Ni–Ni pairs at 5.33 Å, half at 5.41 Å and all at 5.51 Å", "energy_meV_per_magnetic_atom": -0.1}, {"order": "the ground state's order (spins opposed in none of the Ni–Ni pairs at 5.33 Å, all at 5.41 Å and none at 5.51 Å)", "energy_meV_per_magnetic_atom": -0.1}, {"order": "spins opposed in all of the Ni–Ni pairs at 5.33 Å, half at 5.41 Å and none at 5.51 Å", "energy_meV_per_magnetic_atom": -0.1}, {"order": "parallel spins", "energy_meV_per_magnetic_atom": 0}]}, "structure": {"cell": {"a": 5.326, "b": 5.509, "c": 9.303, "beta": 124.8}, "sites": [["Na", "4e", 0.2658, 0.0565, 0.75], ["Mg", "2a", 0, 0, 0], ["Ni", "2d", 0.5, 0, 0.5], ["F", "4e", 0.148, 0.0333, 0.2482], ["F", "4e", 0.2493, 0.7042, 0.0526], ["F", "4e", 0.3511, 0.2003, 0.052]], "relaxed_in": "r²SCAN+U (U = 2.4 eV on Ni)", "starting_structure": "a calculated one from the Alexandria database"}, "ground_state": {"method": "r²SCAN+U", "program": "dft", "energy_above_hull_meV_per_atom": 3}, "notes_on_the_results": {"notes": ["By their coarse meshes of k-points, the list's energies can be several meV off.", "The lowest orders that were compared lie within 1 meV per magnetic atom of each other, so in this method the crystal would order only below about 10 K, if at all, unless other pairs of spins couple more strongly.", "The magnetic order is undecided, since the lowest states are too close to rank with confidence. One of them has a net moment of 2.0 μB per formula unit, and the values are for another. Spins are parallel out to 5.33 Å, and opposed in all of the Ni–Ni pairs at 5.41 Å and in none at 5.51 Å. The spins form alternating (001) layers, 3.8 Å apart.", "This is the lowest state found from nine collinear starts. The list's distances and energies, per Ni, are from rougher runs with fewer k-points, on the structure relaxed from parallel spins. With the full k-points, and relaxed only where that promised a gain, this state lies 0.1 meV per Ni below parallel spins. Relaxing this order promised next to no gain, so its structure is the one to which the parallel start relaxed. The gap depends on the order: in r²SCAN+U and on the same k-points, another state, with a net moment of 2.0 μB per formula unit, has a gap that is 0.08 eV narrower. The list leaves out further states, from 0.0 up."]}}